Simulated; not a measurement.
{"material": "amorphous SiO₂/largely crystalline HfO₂ with an oxide layer of 50% B and 50% Y", "family": "dipole layers between amorphous silica and largely crystalline hafnia", "design": {"dopant": "B", "codopant": "Y", "share": 50}, "added_cations_1e14_per_cm2": {"B": 3.63, "Y": 3.63}, "method": "Learned potentials made this structure. NEP89 quenched the two films, and PET-MAD relaxed them, and then, with every mass set to 25 u, melted the middle of the stack at 5000 K, held it at 3200 K for 4.5 ps, cooled it to 1400 K in 9 ps and then to 100 K, and relaxed it. r²SCAN at 500 eV (PAW, Γ point, dipole correction) then relaxed it for up to 12 steps, towards 0.12 eV/Å. Atoms tagged 0 stayed where the potentials put them, and those tagged 2 moved as one body. The undoped stacks' and crystalline oxides' values were calculated beforehand in the DFT code, with the same PAW files. A threshold shift is the vacuum step of a blank, which is the same stack with a layer of HfO₂, less this stack's.", "check_against_measurements": "This method missed its check: for six elements, differences between mean shifts were 0.32 V off, where 0.25 was allowed and predicting no change gives 0.44. That supports a large change's direction, and not its size. The other quantities are unchecked. No measured shift was compared for B. Measured with Y alone, in other stacks: −0.14 V for 0.1 nm of its oxide, and −0.22 V for 0.7 nm (Zheng et al., IEEE Transactions on Electron Devices, 2022).", "limits": "There is no silicon channel, gate metal or fixed charge, and the layer was put at the interface by hand. The potentials have no explicit long-range electrostatics. PET-MAD's energies favour large dipoles more than r²SCAN's do, so it probably exaggerates differences between layers. The slab's free faces can set its gap. The melt's height is fixed by an assumed volume for each oxide, which the added thickness mostly repeats.", "note": "This is one small glass. Its step scatters from glass to glass by 0.6 to 1.2 V, depending on the layer, so only the mean of many is a prediction. A state's shares are as the DFT code divides it among the atoms, and another division would give other shares.", "zero_of_the_shifts": "The blank only adds HfO₂ to HfO₂, which should shift nothing, yet its vacuum step lies 0.26 ± 0.05 V from that of the stack with no layer, for an unknown cause. So the zero of these shifts is unsure by about that much, and those from the blank were mostly more negative than the measured ones. This layer's mean shift is negative from the blank and positive from the stack with no layer, so the calculation doesn't show which way it moves a threshold.", "threshold_shift_of_all_cells_V": {"mean": -0.194, "standard_error": 0.08, "cells": 128, "mean_from_the_stack_with_no_layer": 0.071}, "r2SCAN": {"vacuum_step_hafnia_less_silica_eV": -1.966, "slab_gap_eV": 4.071, "highest_filled_state_shares": {"O": 0.95, "Si": 0.03, "Hf": 0.01, "Y": 0.02, "B": 0.01}, "lowest_empty_state_shares": {"O": 0.39, "Si": 0.0, "Hf": 0.6, "Y": 0.0, "B": 0.0}, "threshold_shift_V": 0.271, "largest_force_left_eV_per_angstrom": 0.112, "dopants": {"B": {"effective_coordination_number": 2.91, "oxygen_bond_angstrom": 1.367, "share_of_its_oxygens_on_Si": 0.18, "share_of_its_oxygens_on_Hf": 0.64}, "Y": {"effective_coordination_number": 4.73, "oxygen_bond_angstrom": 2.225, "share_of_its_oxygens_on_Si": 0.47, "share_of_its_oxygens_on_Hf": 0.41}}, "Si_O_Si_bridges": 44, "oxygens_on_one_Si": 8, "O_O_bonds": 0}, "structure_from_the_learned_potentials": {"cell_angstrom": [10.5, 10.5, 29.0], "elements": "O O O O O Si Si O O O O O O O Si O O Si O O O Si Si Si Si O O Si O O O Si O Si O O O O O O O Si O O O Si O Si O O Si Si O O Si O Si O O Si Si O O O Si O Si O O Si O Si O O O O Hf Hf O Hf Hf O O O O O O O O Hf O O Hf Hf O Hf O Hf Hf O O O Hf O Hf Hf O Hf O Hf O O O O Hf O Hf Hf O Hf O Hf O Hf O O O O O O O O O O O O O O O Hf Hf Hf O O O O Y Y O O B B O O Y O B Y O O O O O B", "tags": "00010000110000011110000101110100111110010010011010111110110100111001111021121221221111122221212221111121122211212212122211121112221211222121211211111111111111111111", "positions_angstrom": [[8.595, 2.858, 5.295], [7.49, 2.323, 7.605], [4.572, 2.184, 7.89], [4.113, 6.101, 12.119], [8.938, 7.068, 8.546], [7.246, 3.088, 6.196], [4.482, 1.883, 6.3], [7.182, 4.684, 6.479], [6.476, 1.879, 13.622], [4.851, 0.013, 9.475], [0.291, 10.341, 7.96], [3.583, 8.041, 5.843], [9.866, 8.601, 6.253], [5.073, 6.066, 6.407], [10.054, 2.414, 5.897], [0.156, 4.644, 12.127], [7.89, 3.176, 11.951], [4.844, 1.62, 9.368], [4.32, 0.94, 12.419], [5.875, 2.416, 5.616], [7.478, 7.368, 6.445], [3.532, 6.531, 6.447], [8.811, 2.454, 8.527], [4.314, 7.694, 12.077], [6.568, 6.095, 6.982], [8.321, 3.654, 9.51], [3.546, 2.139, 10.182], [3.417, 2.2, 11.777], [2.935, 6.519, 7.968], [3.529, 4.888, 9.894], [10.207, 0.818, 5.559], [3.209, 9.513, 6.431], [6.046, 4.701, 10.809], [9.968, 8.693, 11.79], [9.161, 1.751, 13.796], [4.079, 3.603, 12.215], [9.051, 1.163, 9.452], [2.65, 5.409, 5.633], [6.499, 6.269, 8.603], [6.171, 2.216, 10.101], [4.184, 0.282, 6.055], [2.167, 3.931, 6.174], [0.953, 5.601, 9.728], [8.343, 9.506, 8.072], [10.048, 2.59, 7.507], [7.78, 6.701, 9.6], [1.927, 1.964, 12.287], [9.527, 10.202, 8.969], [8.738, 5.891, 10.664], [0.786, 3.398, 5.471], [4.454, 4.829, 11.208], [7.878, 2.678, 13.482], [9.834, 9.399, 10.338], [2.395, 10.053, 10.605], [10.395, 5.764, 11.018], [2.064, 4.099, 7.809], [3.544, 9.514, 9.64], [4.122, 8.219, 10.536], [1.741, 9.798, 5.835], [7.103, 3.462, 10.59], [8.673, 8.107, 7.277], [3.147, 9.31, 8.033], [0.202, 7.273, 11.615], [5.873, 7.884, 12.54], [7.013, 8.691, 11.758], [3.262, 2.797, 5.77], [2.335, 5.307, 8.88], [7.181, 8.038, 10.304], [6.65, 10.286, 11.858], [5.793, 0.573, 12.998], [8.462, 8.562, 12.49], [0.245, 10.005, 6.369], [3.967, 2.826, 23.638], [4.949, 1.187, 18.025], [3.437, 8.344, 13.293], [1.526, 2.826, 23.699], [9.208, 1.002, 19.555], [2.675, 4.575, 23.273], [9.175, 8.075, 21.684], [0.997, 9.973, 17.643], [0.087, 6.324, 22.174], [9.216, 9.83, 23.635], [5.141, 6.191, 19.969], [2.61, 6.305, 19.906], [3.014, 7.384, 17.64], [10.267, 9.879, 16.171], [0.905, 3.34, 15.626], [9.215, 2.829, 23.637], [6.774, 2.827, 23.692], [2.674, 1.075, 23.272], [6.455, 1.077, 21.874], [8.096, 6.644, 19.009], [7.921, 4.576, 23.266], [3.682, 4.463, 19.524], [1.526, 9.823, 23.697], [0.088, 2.827, 22.168], [9.178, 1.083, 21.681], [1.199, 3.007, 17.475], [3.655, 1.042, 19.558], [7.398, 1.402, 18.848], [2.405, 9.563, 16.121], [2.274, 1.187, 16.996], [2.674, 8.074, 23.274], [2.607, 0.895, 14.599], [1.361, 6.26, 18.38], [5.337, 6.327, 22.164], [6.451, 4.577, 21.875], [7.922, 8.076, 23.266], [7.663, 5.524, 16.252], [6.168, 2.851, 18.156], [3.927, 1.077, 21.687], [0.302, 8.024, 18.118], [6.775, 6.328, 23.69], [3.968, 9.829, 23.644], [9.358, 8.11, 19.55], [3.926, 8.081, 21.688], [3.878, 8.03, 19.47], [7.924, 1.077, 23.264], [1.203, 1.076, 21.883], [0.09, 9.824, 22.168], [10.442, 6.309, 20.067], [9.154, 4.708, 19.559], [9.913, 2.868, 20.07], [5.337, 2.827, 22.166], [10.425, 4.663, 18.03], [5.842, 6.869, 16.141], [2.5, 2.67, 19.382], [1.201, 4.578, 21.887], [1.528, 6.324, 23.705], [3.97, 6.327, 23.641], [10.426, 9.88, 20.038], [6.776, 9.828, 23.692], [2.686, 9.773, 19.162], [5.14, 9.931, 20.023], [9.172, 4.583, 21.682], [3.924, 4.581, 21.684], [9.216, 6.326, 23.646], [4.991, 4.547, 17.951], [1.203, 8.071, 21.886], [6.298, 10.062, 18.23], [5.336, 9.828, 22.169], [6.301, 6.124, 18.208], [7.338, 4.287, 18.97], [6.453, 8.078, 21.876], [7.929, 7.763, 15.237], [5.635, 8.086, 18.421], [2.209, 10.178, 12.786], [8.88, 9.722, 14.713], [2.429, 4.636, 17.832], [7.938, 4.049, 14.385], [7.528, 4.245, 15.684], [7.18, 6.805, 15.728], [8.121, 9.545, 18.95], [5.744, 10.043, 14.262], [3.936, 8.022, 15.712], [7.0, 3.231, 16.389], [6.046, 10.127, 15.606], [0.502, 3.046, 13.559], [5.031, 2.856, 20.037], [0.138, 9.566, 12.97], [0.019, 1.285, 18.092], [5.11, 9.653, 16.467], [7.214, 0.009, 16.169], [2.508, 0.443, 15.827]]}, "structure_after_r2SCAN": {"cell_angstrom": [10.5, 10.5, 29.0], "elements": "O O O O O Si Si O O O O O O O Si O O Si O O O Si Si Si Si O O Si O O O Si O Si O O O O O O O Si O O O Si O Si O O Si Si O O Si O Si O O Si Si O O O Si O Si O O Si O Si O O O O Hf Hf O Hf Hf O O O O O O O O Hf O O Hf Hf O Hf O Hf Hf O O O Hf O Hf Hf O Hf O Hf O O O O Hf O Hf Hf O Hf O Hf O Hf O O O O O O O O O O O O O O O Hf Hf Hf O O O O Y Y O O B B O O Y O B Y O O O O O B", "tags": "00010000110000011110000101110100111110010010011010111110110100111001111021121221221111122221212221111121122211212212122211121112221211222121211211111111111111111111", "positions_angstrom": [[8.595, 2.858, 5.295], [7.49, 2.323, 7.605], [4.572, 2.184, 7.89], [4.13, 6.12, 12.12], [8.938, 7.068, 8.546], [7.246, 3.088, 6.196], [4.482, 1.883, 6.3], [7.182, 4.684, 6.479], [6.386, 1.969, 13.495], [4.823, 0.021, 9.501], [0.291, 10.341, 7.96], [3.583, 8.041, 5.843], [9.866, 8.601, 6.253], [5.073, 6.066, 6.407], [10.054, 2.414, 5.897], [0.143, 4.655, 12.075], [7.947, 3.121, 11.854], [4.827, 1.623, 9.359], [4.253, 0.975, 12.311], [5.875, 2.416, 5.616], [7.478, 7.368, 6.445], [3.532, 6.531, 6.447], [8.811, 2.454, 8.527], [4.293, 7.715, 12.022], [6.568, 6.095, 6.982], [8.309, 3.686, 9.465], [3.514, 2.186, 10.11], [3.336, 2.237, 11.692], [2.935, 6.519, 7.968], [3.53, 4.912, 9.893], [10.207, 0.818, 5.559], [3.209, 9.513, 6.431], [6.037, 4.687, 10.838], [9.945, 8.698, 11.768], [9.062, 1.759, 13.785], [3.989, 3.621, 12.194], [9.049, 1.166, 9.459], [2.65, 5.409, 5.633], [6.499, 6.269, 8.603], [6.154, 2.218, 10.091], [4.184, 0.282, 6.055], [2.167, 3.931, 6.174], [0.951, 5.632, 9.711], [8.343, 9.506, 8.072], [10.048, 2.59, 7.507], [7.771, 6.715, 9.589], [1.828, 1.967, 12.116], [9.527, 10.202, 8.969], [8.72, 5.912, 10.661], [0.786, 3.398, 5.471], [4.442, 4.839, 11.209], [7.822, 2.717, 13.4], [9.832, 9.379, 10.313], [2.36, 10.027, 10.588], [10.38, 5.79, 10.987], [2.064, 4.099, 7.809], [3.522, 9.512, 9.627], [4.105, 8.2, 10.48], [1.741, 9.798, 5.835], [7.097, 3.466, 10.545], [8.673, 8.107, 7.277], [3.147, 9.31, 8.033], [0.185, 7.282, 11.626], [5.839, 7.954, 12.496], [6.988, 8.735, 11.701], [3.262, 2.797, 5.77], [2.335, 5.307, 8.88], [7.153, 8.06, 10.263], [6.643, 10.337, 11.788], [5.735, 0.646, 12.869], [8.43, 8.591, 12.438], [0.245, 10.005, 6.369], [3.83, 3.026, 23.403], [4.842, 1.381, 17.798], [3.384, 8.387, 13.202], [1.389, 3.025, 23.464], [9.097, 1.196, 19.329], [2.538, 4.775, 23.038], [9.038, 8.274, 21.449], [0.903, 10.161, 17.455], [-0.05, 6.524, 21.939], [9.079, 10.03, 23.4], [5.014, 6.367, 19.747], [2.482, 6.505, 19.695], [2.907, 7.567, 17.434], [10.182, 10.039, 15.996], [0.825, 3.49, 15.469], [9.078, 3.029, 23.402], [6.637, 3.027, 23.456], [2.537, 1.274, 23.037], [6.318, 1.277, 21.638], [8.005, 6.828, 18.753], [7.784, 4.776, 23.031], [3.569, 4.661, 19.297], [1.388, 10.023, 23.462], [-0.049, 3.026, 21.933], [9.041, 1.283, 21.446], [1.074, 3.191, 17.317], [3.537, 1.241, 19.31], [7.282, 1.597, 18.649], [2.327, 9.782, 15.902], [2.209, 1.376, 16.87], [2.537, 8.273, 23.039], [2.496, 1.167, 14.454], [1.244, 6.447, 18.164], [5.2, 6.527, 21.929], [6.314, 4.777, 21.64], [7.785, 8.276, 23.031], [7.554, 5.672, 16.021], [6.057, 3.037, 17.942], [3.79, 1.277, 21.452], [0.206, 8.213, 17.911], [6.638, 6.527, 23.455], [3.831, 10.029, 23.409], [9.247, 8.3, 19.313], [3.789, 8.281, 21.452], [3.761, 8.221, 19.25], [7.787, 1.277, 23.029], [1.066, 1.276, 21.648], [-0.047, 10.024, 21.933], [10.324, 6.5, 19.838], [9.036, 4.904, 19.325], [9.823, 3.066, 19.829], [5.2, 3.026, 21.93], [10.3, 4.86, 17.799], [5.749, 7.046, 15.955], [2.382, 2.874, 19.193], [1.064, 4.777, 21.652], [1.39, 6.524, 23.47], [3.833, 6.527, 23.406], [10.319, 10.073, 19.803], [6.638, 10.027, 23.457], [2.577, 9.948, 18.961], [5.015, 10.147, 19.805], [9.035, 4.782, 21.447], [3.786, 4.781, 21.449], [9.079, 6.526, 23.411], [4.877, 4.735, 17.724], [1.066, 8.271, 21.65], [6.195, 10.254, 18.048], [5.199, 10.028, 21.934], [6.19, 6.305, 18.001], [7.21, 4.484, 18.772], [6.316, 8.278, 21.64], [7.846, 7.94, 15.106], [5.548, 8.266, 18.265], [2.159, 10.233, 12.739], [8.79, 9.894, 14.551], [2.314, 4.826, 17.631], [7.895, 4.142, 14.204], [7.454, 4.388, 15.482], [7.089, 6.967, 15.542], [8.026, 9.749, 18.741], [5.632, 10.128, 14.132], [3.838, 8.174, 15.529], [6.925, 3.382, 16.196], [5.937, 10.259, 15.465], [0.453, 3.043, 13.447], [4.908, 3.048, 19.809], [0.099, 9.621, 12.917], [-0.092, 1.466, 17.871], [4.997, 9.804, 16.33], [7.099, 0.175, 16.01], [2.436, 0.671, 15.673]]}, "run_times": ["melt and quench of 2 cells with the learned potential PET-MAD, 64 runs (164 atoms): 2,114 to 5,485 s each on 4 vCPUs (AMD EPYC, Intel Xeon).", "r²SCAN relaxation, 128 runs (164 atoms): 118 to 1,173 s each on 16 vCPUs (AMD EPYC, Intel Xeon).", "HSE06 single point, 4 runs (164 atoms): 602 to 1,145 s each on 16 vCPUs (Intel Xeon)."]}